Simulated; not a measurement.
{"formula": "SrZnAs2", "space_group": "Pnma", "property": "electric field gradients and quadrupole couplings", "method": {"name": "r²SCAN", "program": "dft", "known_error": "In our tests on 74 crystals, 83 quadrupole couplings of various elements lay typically 10% from the measured ones, and within 25% four times in five, though small ones can be far off."}, "notes": ["The gradients are for atoms at rest. Vzz is the tensor's principal value of largest size. A coupling is the size of eQVzz/h, for the isotope's tabulated quadrupole moment Q (Stone, IAEA, INDC(NDS)-0833, 2021). A site's number counts its element's sites in the structure's order."], "caution": "The crystal's structure or ground state is in some doubt; see the notes after the results.", "structure": {"cell": {"a": 22.167, "b": 4.033, "c": 4.14}, "sites": [["Sr", "4c", 0.111, 0.25, 0.2072], ["Zn", "4c", 0.25, 0.25, 0.7063], ["As", "4c", 0.0024, 0.25, 0.6928], ["As", "4c", 0.3197, 0.25, 0.2065]], "relaxed_in": "r²SCAN", "starting_structure": "a guess, made by putting other elements into another crystal's structure, and relaxing or resizing it with learned potentials"}, "values": {"sites": {"Sr": {"Vzz_1e21_V_per_m2": 1.09, "asymmetry": 0.76, "isotope": "87Sr", "quadrupole_coupling_size_MHz": 8.06, "highest_NQR_line_MHz": 1.28}, "Zn": {"Vzz_1e21_V_per_m2": 1.14, "asymmetry": 0.5, "isotope": "67Zn", "quadrupole_coupling_size_MHz": 3.36, "highest_NQR_line_MHz": 0.965}, "As1": {"Vzz_1e21_V_per_m2": -35.2, "asymmetry": 0.29, "Vzz_axis": "along a", "isotope": "75As", "quadrupole_coupling_size_MHz": 265, "highest_NQR_line_MHz": 134}, "As2": {"Vzz_1e21_V_per_m2": -1.99, "asymmetry": 0.09, "Vzz_axis": "along b", "isotope": "75As", "quadrupole_coupling_size_MHz": 15.0, "highest_NQR_line_MHz": 7.49}}}, "ground_state": {"method": "r²SCAN", "program": "dft", "energy_above_hull_meV_per_atom": 23, "magnetic_order": "none"}, "notes_on_the_results": {"notes": ["By Löwdin's projections, As1's p orbital along the axis of Vzz holds 1.52 electrons, and the two across it 0.98 each on average; As2's p orbital along the axis of Vzz holds 1.48 electrons, and the two across it 1.47 each on average. These counts move charge from anions to cations, so they compare only between sites with like neighbours, and to about 0.03 electron. In our tests such counts followed large changes of a gradient, but not always those of about 10%.", "The remaining notes are on the crystal's structure and ground state.", "The ground state's bands, in r²SCAN, touch or overlap only slightly, and that functional can close a real gap."]}, "run_times": {"this_property": ["r²SCAN single point with electric field gradients (16 atoms, 100 k-points): 36 s on 4 vCPUs (AMD EPYC).", "r²SCAN single point (16 atoms, 100 k-points): 55 s on 4 vCPUs (AMD EPYC).", "Together these used 6.1 vCPU-minutes."]}}